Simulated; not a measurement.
{"formula": "TiCo4Au", "space_group": "F-43m", "property": "relaxed structure and formation energy", "method": {"name": "r²SCAN", "program": "our DFT code", "known_error": "On magnetic metals in our tests, it missed measured formation enthalpies by 0.08 eV per atom and volumes by 2% on average. Its competing phases and elements may have used any of our builds. Put on one zero, their energies agreed within 0.13 meV per atom in nine of ten, but about one magnetic run in fifty ended in another state."}, "notes": ["A learned potential took the relaxation's first steps, and DFT finished it. No distortion of lower symmetry was looked for, except any that an order of spins or orbitals brings, so the crystal may be unstable against one.", "The values with spin–orbit coupling rest on a further run, with no atom moved and the spins started along c. All the others leave it out. In our tests on six compounds, our DFT code and VASP differed by 0.01 eV per atom on average in the coupling's effect on the formation energy.", "The hull is built from a list of measured and predicted phases of these elements, in the same method. Most of those were relaxed by a learned potential and then loosely by DFT, which in a few left the potential's cell as it was.", "In our tests the cohesive energies of 22 transition metals missed by 0.4 eV per atom on average, and a compound carries its elements' errors in proportion.", "The states at the Fermi level are averaged over about 0.1 eV.", "The formation energy is relative to ω-Ti (lower in r²SCAN than its usual form), ferromagnetic fcc Co (lower in r²SCAN than its usual form) and fcc Au.", "Our list of phases has no other structure of this formula, so none was compared.", "r²SCAN puts the magnetic metals Cr, Fe and Co too low in energy beside many of their compounds, so one that has been made can seem unstable, most of all where that element is among its competing phases. In our tests, the formation energies of CoSb, Co₂P, Zr₂Co, HfCo₂, FeGe, FeSi and Cr₃Si lay about 0.1 to 0.2 eV per atom above measured ones, but those of Pt's alloys with Cr or Fe (CrPt₃, FePt, FePt₃ and Fe₃Pt) lay about as far below.", "r²SCAN can give a metal moments that are too large, or that the real one lacks, and can choose the wrong order."], "values": {"formation_energy_eV_per_atom": -0.135, "energy_above_hull_meV_per_atom": 55, "cohesive_energy_eV_per_atom": 4.64, "band_gap_eV": 0.0, "states_at_fermi_level_per_eV_per_atom": 1.02, "unenhanced_sommerfeld_coefficient_mJ_per_K2_per_mol_of_atoms": 2.41, "density_g_per_cm3": 10.47, "volume_Å3_per_atom": 12.7, "magnetic_order": "ferrimagnetic", "kind_of_order_is_decided_in_this_method": true, "net_moment_μB_per_formula_unit": 5.94, "formation_energy_with_spin_orbit_eV_per_atom": -0.146, "band_gap_with_spin_orbit_eV": 0.0, "states_at_fermi_level_with_spin_orbit_per_eV_per_atom": 1.01, "dimensions_of_bonding": 3, "is_polar": false, "nearest_neighbours_Å": {"Co–Co": 2.36, "Co–Au": 2.79, "Ti–Co": 2.79}, "neighbours": {"Ti": "12 Co at 2.79 Å and 4 Au at 2.91 Å", "Co": "6 Co (3 at 2.36 and 3 at 2.40 Å), 3 Ti at 2.79 Å and 3 Au at 2.79 Å [icosahedron]", "Au": "12 Co at 2.79 Å and 4 Ti at 2.91 Å"}, "lowest_mixture_of_other_formulas": [{"formula": "Co", "share_of_atoms": 0.583}, {"formula": "TiAu2", "space_group": "Cmcm", "share_of_atoms": 0.25, "formation_energy_eV_per_atom": -0.489, "structure_is_from": "our own calculations"}, {"formula": "TiCo", "space_group": "Pm-3m", "share_of_atoms": 0.167, "formation_energy_eV_per_atom": -0.408, "structure_is_from": "the Materials Project"}], "energy_above_that_mixture_meV_per_atom": 55}, "structure": {"cell": {"a": 6.73}, "sites": [["Ti", "4a", 0, 0, 0], ["Co", "16e", 0.6258, 0.6258, 0.6258], ["Au", "4c", 0.25, 0.25, 0.25]], "relaxed_in": "r²SCAN", "before_relaxation": {"source": "a calculated one from the Alexandria database", "space_group": "F-43m", "cell": {"a": 6.747}, "sites": [["Ti", "4a", 0, 0, 0], ["Co", "16e", 0.6251, 0.6251, 0.6251], ["Au", "4c", 0.25, 0.25, 0.25]]}}, "run_times": {"relaxation_and_ground_state": ["The learned potential PET-OMat, first guess at the structure, which DFT may not use (6 atoms): 11 s on 4 vCPUs (AMD EPYC).", "Our DFT code, r²SCAN single point (6 atoms, 5×5×5 k-mesh, spin-polarised): 17 s on 4 vCPUs (Intel Xeon).", "Our DFT code, r²SCAN relaxation (6 atoms, 8×8×8 k-mesh, spin-polarised, 6 steps): 32 s on 4 vCPUs (Intel Xeon).", "Our DFT code, r²SCAN relaxation, 2 runs (spin-polarised): 24 s (12 atoms, 256 k-points, 6 steps) and 52 s (6 atoms, 8×8×8 k-mesh, 7 steps) on 16 vCPUs (Intel Xeon).", "Our DFT code, r²SCAN single point, 14 runs: from 7 s (6 atoms, 432 k-points, light settings) to 68 s (12 atoms, 216 k-points, spin-polarised, light settings) on 4 vCPUs (Intel Xeon), summing to 7.3 min.", "Our DFT code, r²SCAN single point, 2 runs (12 atoms, spin-polarised): 21 s (216 k-points, light settings) and 39 s (864 k-points) on 16 vCPUs (Intel Xeon).", "Our DFT code, r²SCAN single point with band energies (6 atoms, 12×12×12 k-mesh, bands at 108 k-points, spin-polarised): 44 s on 4 vCPUs (Intel Xeon).", "Our DFT code, r²SCAN single point with density of states (6 atoms, 6×6×6 k-mesh, 12×12×12 k-mesh for the density of states, spin-polarised): 21 s on 4 vCPUs (Intel Xeon).", "Our DFT code, r²SCAN+SOC single point with density of states (6 atoms, 6×6×6 k-mesh, 12×12×12 k-mesh for the density of states): 54 s on 16 vCPUs (Intel Xeon).", "Together these used 88 vCPU-minutes."]}}